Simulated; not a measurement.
{"formula": "Y2Si2O7", "space_group": "Pnma", "property": "phonon spectrum", "method": {"name": "harmonic phonons by finite displacements in r²SCAN", "program": "The DFT code for the forces and phonopy 4.13 for the interpolation, with our own scripts for the force constants and sums", "known_error": "In our tests of r²SCAN on insulators without moments, the highest optical frequency at Γ, without any longitudinal shift, was typically 1.3% from the measured one (91 crystals) and the entropy at 298 K 1.2% (62), with nine in ten within about 6 and 4%, but one soft polar mode was 30% too low."}, "notes": ["The force constants are from frozen waves at 8 distinct wavevectors, on a superlattice that is at least 10 Å across.", "The LO–TO splitting is from Born charges and ε∞ found by perturbation theory with r²SCAN.", "The optical frequencies at Γ are without the shift of the longitudinal modes.", "The sums over the modes are given whether or not the crystal survives to each temperature, and leave out anharmonicity and thermal expansion.", "An instability between the calculated wavevectors could be missed, as could a weak one to a uniform strain.", "The Debye temperature is that of a Debye spectrum with the same mean frequency, and can lie far from the usual one, which rests on the sound waves.", "The dispersion's lines are in the reciprocal axes of the conventional cell, and run from Γ up to the wave that doubles the primitive cell. A point with * is interpolated, which is least sure for the lowest branches, and can make a real mode imaginary. At ζ = 0 the longitudinal modes have their shift for that direction. Only the lowest and the highest modes are listed, and … stands for the rest.", "Wavevectors q are in the reciprocal axes of the conventional cell.", "The remaining notes are on the crystal's structure and ground state.", "The gap in r²SCAN is typically 20 to 30% too narrow, by our tests."], "caution": "The crystal's structure or ground state is in some doubt; see the notes after the results.", "values": {"has_imaginary_modes": false, "highest_frequency_cm-1": 1075, "optical_frequencies_at_gamma_cm-1": [81, 86, 92, 97, 113, 113, 120, 130, 132, 151, 151, 152, 153, 154, 156, 160, 165, 168, 169, 174, 185, 192, 192, 194, 194, 196, 197, 204, 205, 206, 208, 211, 218, 220, 227, 227, 235, 237, 238, 239, 241, 241, 244, 248, 256, 257, 260, 260, 265, 265, 270, 276, 284, 292, 308, 319, 321, 327, 330, 339, 348, 368, 370, 375, 384, 385, 401, 404, 411, 422, 422, 424, 427, 428, 443, 446, 451, 458, 462, 467, 468, 488, 499, 507, 507, 518, 518, 521, 521, 523, 529, 550, 550, 555, 579, 587, 604, 629, 630, 645, 655, 840, 845, 853, 869, 903, 909, 909, 910, 952, 952, 953, 956, 957, 957, 958, 963, 975, 979, 981, 985, 1008, 1011, 1014, 1021, 1025, 1028, 1048, 1052], "highest_longitudinal_frequency_at_gamma_cm-1": 1075, "frequencies_at_zone_boundary_cm-1": {"q = (1/2, 0, 0)": [47, 47, 50, 50, 79, 79, 108, 108, 116, 116, 120, 120, 146, 146, 150, 150, 158, 158, 171, 171, 176, 176, 180, 180, 188, 188, 192, 192, 200, 200, 202, 202, 207, 207, 218, 218, 230, 230, 234, 234, 239, 239, 241, 241, 244, 244, 257, 257, 262, 262, 264, 264, 269, 269, 279, 279, 304, 304, 320, 320, 325, 325, 346, 346, 371, 371, 378, 378, 392, 392, 408, 408, 425, 425, 427, 427, 441, 441, 447, 447, 456, 456, 470, 470, 506, 506, 511, 511, 518, 518, 522, 522, 525, 525, 564, 564, 578, 578, 599, 599, 630, 630, 652, 652, 848, 848, 876, 876, 906, 906, 911, 911, 952, 952, 955, 955, 957, 957, 960, 960, 980, 980, 986, 986, 1011, 1011, 1025, 1025, 1037, 1037, 1054, 1054], "q = (0, 0, 1/2)": [69, 69, 104, 104, 104, 104, 122, 122, 128, 128, 132, 132, 134, 134, 149, 149, 160, 160, 161, 161, 169, 169, 171, 171, 185, 185, 190, 190, 198, 198, 200, 200, 208, 208, 211, 211, 213, 213, 230, 230, 238, 238, 241, 241, 245, 245, 252, 252, 268, 268, 276, 276, 285, 285, 286, 286, 297, 297, 303, 303, 319, 319, 323, 323, 362, 362, 371, 371, 396, 396, 411, 411, 412, 412, 426, 426, 432, 432, 449, 449, 464, 464, 491, 491, 499, 499, 516, 516, 520, 520, 524, 524, 535, 535, 541, 541, 543, 543, 602, 602, 627, 627, 629, 629, 839, 839, 845, 845, 912, 912, 916, 916, 963, 963, 964, 964, 970, 970, 973, 973, 977, 977, 1000, 1000, 1005, 1005, 1022, 1022, 1040, 1040, 1054, 1054], "q = (1/2, 0, 1/2)": [69, 69, 104, 104, 108, 108, 121, 121, 125, 125, 127, 127, 139, 139, 152, 152, 156, 156, 161, 161, 172, 172, 181, 181, 184, 184, 186, 186, 194, 194, 198, 198, 208, 208, 208, 208, 214, 214, 233, 233, 238, 238, 242, 242, 243, 243, 255, 255, 271, 271, 276, 276, 282, 282, 287, 287, 298, 298, 301, 301, 315, 315, 324, 324, 362, 362, 372, 372, 404, 404, 411, 411, 411, 411, 413, 413, 440, 440, 447, 447, 464, 464, 491, 491, 499, 499, 514, 514, 520, 520, 529, 529, 534, 534, 538, 538, 543, 543, 602, 602, 627, 627, 629, 629, 840, 840, 844, 844, 912, 912, 916, 916, 964, 964, 965, 965, 968, 968, 972, 972, 978, 978, 1000, 1000, 1005, 1005, 1022, 1022, 1038, 1038, 1056, 1056], "q = (0, 1/2, 0)": [80, 80, 94, 94, 98, 98, 108, 108, 124, 124, 124, 124, 134, 134, 147, 147, 157, 157, 161, 161, 173, 173, 177, 177, 180, 180, 191, 191, 202, 202, 202, 202, 213, 213, 217, 217, 222, 222, 224, 224, 232, 232, 234, 234, 238, 238, 249, 249, 253, 253, 268, 268, 292, 292, 304, 304, 314, 314, 318, 318, 328, 328, 331, 331, 369, 369, 381, 381, 402, 402, 404, 404, 420, 420, 428, 428, 441, 441, 449, 449, 465, 465, 476, 476, 493, 493, 503, 503, 513, 513, 525, 525, 529, 529, 537, 537, 593, 593, 600, 600, 639, 639, 640, 640, 842, 842, 853, 853, 905, 905, 906, 906, 950, 950, 955, 955, 968, 968, 970, 970, 982, 982, 990, 990, 1014, 1014, 1022, 1022, 1042, 1042, 1056, 1056], "q = (1/2, 1/2, 0)": [86, 86, 86, 86, 100, 100, 100, 100, 127, 127, 127, 127, 145, 145, 145, 145, 158, 158, 158, 158, 174, 174, 174, 174, 181, 181, 181, 181, 207, 207, 207, 207, 216, 216, 216, 216, 221, 221, 221, 221, 230, 230, 230, 230, 248, 248, 248, 248, 259, 259, 259, 259, 299, 299, 299, 299, 314, 314, 314, 314, 325, 325, 325, 325, 375, 375, 375, 375, 401, 401, 401, 401, 430, 430, 430, 430, 441, 441, 441, 441, 472, 472, 472, 472, 500, 500, 500, 500, 519, 519, 519, 519, 532, 532, 532, 532, 598, 598, 598, 598, 638, 638, 638, 638, 848, 848, 848, 848, 906, 906, 906, 906, 953, 953, 953, 953, 969, 969, 969, 969, 985, 985, 985, 985, 1021, 1021, 1021, 1021, 1047, 1047, 1047, 1047], "q = (1/2, 1/2, 1/2)": [98, 98, 98, 98, 120, 120, 120, 120, 136, 136, 136, 136, 141, 141, 141, 141, 156, 156, 156, 156, 169, 169, 169, 169, 180, 180, 180, 180, 202, 202, 202, 202, 213, 213, 213, 213, 216, 216, 216, 216, 240, 240, 240, 240, 248, 248, 248, 248, 266, 266, 266, 266, 294, 294, 294, 294, 300, 300, 300, 300, 322, 322, 322, 322, 370, 370, 370, 370, 393, 393, 393, 393, 418, 418, 418, 418, 441, 441, 441, 441, 484, 484, 484, 484, 504, 504, 504, 504, 523, 523, 523, 523, 532, 532, 532, 532, 578, 578, 578, 578, 628, 628, 628, 628, 842, 842, 842, 842, 912, 912, 912, 912, 963, 963, 963, 963, 972, 972, 972, 972, 990, 990, 990, 990, 1022, 1022, 1022, 1022, 1037, 1037, 1037, 1037], "q = (0, 1/2, 1/2)": [99, 99, 104, 104, 117, 117, 120, 120, 128, 128, 128, 128, 142, 142, 147, 147, 161, 161, 161, 161, 167, 167, 172, 172, 181, 181, 189, 189, 191, 191, 197, 197, 208, 208, 215, 215, 218, 218, 226, 226, 235, 235, 238, 238, 248, 248, 251, 251, 262, 262, 269, 269, 292, 292, 297, 297, 300, 300, 301, 301, 319, 319, 325, 325, 367, 367, 370, 370, 385, 385, 405, 405, 413, 413, 427, 427, 430, 430, 447, 447, 475, 475, 492, 492, 505, 505, 506, 506, 516, 516, 528, 528, 532, 532, 534, 534, 573, 573, 582, 582, 627, 627, 629, 629, 840, 840, 844, 844, 911, 911, 912, 912, 960, 960, 966, 966, 968, 968, 976, 976, 982, 982, 999, 999, 1019, 1019, 1026, 1026, 1031, 1031, 1040, 1040]}, "dispersion_cm-1": {"(ζ, 0, 0)": {"ζ = 0": [0, 0, 0, 82, 86, 92, 97, 113, 113, 119, 130, 132, 151, 151, 152, 153, 154, "…", 1021, 1028, 1048, 1052, 1055], "ζ = 1/4*": [25, 25, 40, 70, 71, 102, 105, 106, 112, 119, 123, 131, 139, 149, 150, "…", 1025, 1027, 1045, 1053, 1054], "ζ = 1/2": [47, 47, 50, 50, 79, 79, 109, 109, 116, 116, 120, 120, 146, 146, 150, 150, 158, 158, 171, 171, 176, 176, 180, 180, 188, 188, 192, 192, 200, 200, "…", 986, 986, 1011, 1011, 1025, 1025, 1037, 1037, 1053, 1053]}, "(0, ζ, 0)": {"ζ = 0": [0, 0, 0, 81, 86, 92, 97, 113, 113, 120, 130, 132, 151, 151, 152, 153, 154, "…", 1025, 1028, 1048, 1052, 1061], "ζ = 1/4*": [42, 51, 72, 90, 90, 101, 102, 108, 119, 120, 122, 126, 142, 144, 146, "…", 1024, 1033, 1049, 1051, 1059], "ζ = 1/2": [80, 80, 94, 94, 98, 98, 108, 108, 124, 124, 124, 124, 134, 134, 147, 147, 157, 157, 161, 161, 173, 173, 177, 177, 180, 180, 191, 191, 202, 202, "…", 990, 990, 1014, 1014, 1022, 1022, 1042, 1042, 1056, 1056]}, "(0, 0, ζ)": {"ζ = 0": [0, 0, 0, 81, 86, 92, 97, 113, 113, 119, 130, 132, 151, 151, 152, 153, 154, "…", 1025, 1028, 1048, 1052, 1075], "ζ = 1/4*": [66, 76, 96, 97, 98, 101, 103, 116, 119, 120, 127, 137, 139, 143, 148, "…", 1030, 1031, 1034, 1046, 1069], "ζ = 1/2": [69, 69, 104, 104, 104, 104, 122, 122, 128, 128, 132, 132, 134, 134, 149, 149, 160, 160, 161, 161, 169, 169, 171, 171, 185, 185, 190, 190, 198, 198, "…", 1000, 1000, 1005, 1005, 1022, 1022, 1040, 1040, 1054, 1054]}}, "density_of_states": {"bin_width_cm-1": 100, "percent_of_modes": [3, 19, 21, 10, 12, 11, 4, 0, 3, 12, 6]}, "mean_frequency_cm-1": 452, "mean_frequency_by_element_cm-1": {"Y": 183, "Si": 594, "O": 488}, "debye_temperature_of_the_mean_frequency_K": 867, "widest_gap_cm-1": 182, "branch_groups": [{"branches": 64, "range_cm-1": [0, 349], "kinetic_energy_percent": {"O": 53, "Y": 36, "Si": 11}}, {"branches": 36, "range_cm-1": [361, 609], "kinetic_energy_percent": {"O": 80, "Si": 18}}, {"branches": 4, "range_cm-1": [625, 655], "kinetic_energy_percent": {"Si": 50, "O": 49}}, {"branches": 4, "range_cm-1": [837, 881], "kinetic_energy_percent": {"O": 88, "Si": 12}}, {"branches": 4, "range_cm-1": [903, 918], "kinetic_energy_percent": {"O": 83, "Si": 17}}, {"branches": 20, "range_cm-1": [950, 1075], "kinetic_energy_percent": {"O": 63, "Si": 37}}], "zero_point_energy_meV_per_atom": 84.0, "vibrational_free_energy_meV_per_atom": {"50 K": 84, "100 K": 83, "200 K": 75, "298 K": 62, "600 K": -14, "1000 K": -166}, "vibrational_entropy_J_per_K_mol_atoms": {"50 K": 0.8, "100 K": 3.6, "200 K": 10.5, "298 K": 16.6, "600 K": 30.4, "1000 K": 42.2}, "isochoric_heat_capacity_J_per_K_mol_atoms": {"50 K": 2.1, "100 K": 6.7, "200 K": 13.3, "298 K": 17.1, "600 K": 22.0, "1000 K": 23.8}, "isochoric_specific_heat_at_298_K_J_per_g_K": 0.542, "mean_on_site_force_constant_N_per_m": {"Y": 219, "Si": 752, "O": 302}, "rms_displacement_along_one_axis_at_298_K_Å": {"Y": 0.067, "Si": 0.063, "O": 0.084}, "rms_displacement_along_one_axis_at_0_K_Å": {"Y": 0.035, "Si": 0.04, "O": 0.056}, "rms_displacement_by_axis_at_298_K_Å": {"Y": {"a": 0.066, "b": 0.063, "c": 0.072}, "Si": {"a": 0.064, "b": 0.065, "c": 0.061}, "O": {"a": 0.085, "b": 0.083, "c": 0.083}}}, "structure": {"cell": {"a": 13.68, "b": 8.154, "c": 5.032}, "sites": [["Y", "8d", 0.1255, 0.0096, 0.1605], ["Si", "4c", 0.1812, 0.25, 0.6222], ["Si", "4c", 0.4595, 0.25, 0.1246], ["O", "4c", 0.0797, 0.25, 0.4391], ["O", "4c", 0.1552, 0.25, 0.9336], ["O", "4c", 0.3995, 0.25, 0.8482], ["O", "8d", 0.0476, 0.5812, 0.7913], ["O", "8d", 0.2328, 0.0858, 0.5115]], "relaxed_in": "r²SCAN", "starting_structure": "a calculated one from the Materials Project"}, "ground_state": {"method": "r²SCAN", "program": "dft", "energy_above_hull_meV_per_atom": 5, "magnetic_order": "none"}, "notes_on_the_results": {"notes": ["The zone's boundary is listed only where a wave doubles the cell. The softest mode there has 54% of its kinetic energy on Y, 31% on O and 16% on Si, and moves the atoms mostly along c.", "The remaining notes are on the crystal's structure and ground state.", "The crystal lies 5 meV per atom above another structure of this formula, a measured one (COD 2013549) in space group C2/m."]}, "run_times": {"this_property": ["r²SCAN single point (44 atoms, 32 k-points): 52 s on 4 vCPUs (AMD EPYC).", "r²SCAN single point, 163 runs: from 19 s (44 atoms, 32 k-points) to 84 s (88 atoms, 16 k-points) on 16 vCPUs (AMD EPYC), summing to 1.7 h.", "r²SCAN DFPT permittivity and Born charges with their ground state (44 atoms, 24 k-points, further k-points of its own for the field's response): 48 s on 16 vCPUs (AMD EPYC).", "phonopy, phonon spectrum and thermal properties from given force constants (44 atoms): 11 s on 4 vCPUs (AMD EPYC).", "phonopy, phonon density of states from given force constants (44 atoms): 4 s on 4 vCPUs (AMD EPYC).", "phonopy, phonon dispersion from given force constants (44 atoms): 3 s on 4 vCPUs (AMD EPYC).", "Together these used 28 vCPU-hours."]}}